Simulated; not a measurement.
{"fragment": "Co(CH2CHCH2)(CO)", "formula": "CoC4H5O", "face": "CoSi(100)", "about": "Part of a network of reactions for the thermal atomic layer deposition of CoSi on itself. The slab was cut from the crystal at rev-vdW-DF2's lattice (a = 4.419 Å), and is 7.5 Å thick, with its lowest 50% of atoms held and Co and Si outermost. In rev-vdW-DF2 it had the lowest surface energy, by only 1 to 3%, of 29 endings of 6 low-index faces that aren't polar, each in its smallest cell, at chemical potentials midway between those of the film's equilibria with its two neighbouring solids. In rev-vdW-DF2's tests of this slab with Cl, CO and an adatom, a finer k-mesh than the energies' moved an energy of adsorption by up to 0.008 eV (0.5%), a wider cell (where the site was the same) by 0.005 eV (0.3%), and more held layers by 0.01 eV (0.7%), where the percentages are of those energies' mean size. The clean slab has no moment in rev-vdW-DF2, but r²SCAN+rVV10 has a magnetic state that is 20 meV an atom lower, which isn't used.", "method": "Plane-wave PAW DFT. rev-vdW-DF2 made the structures and vibrations, from starts that learned potentials proposed, and r²SCAN+rVV10, optB88-vdW and RPBE are single points on those structures. optB88-vdW is close kin to rev-vdW-DF2, so their agreement shows little, and RPBE has no dispersion, so it binds large fragments too weakly. A star marks what is adsorbed. Each fragment is alone in its cell on a clean face, where a film that grows is crowded and rough. Energies are electronic, with no zero-point energy unless they say so. The slab is Co48Si48, with its lowest 48 atoms held, in a cell of 1.17 nm² by 25 Å, with a dipole correction. Its k-mesh is 2×2 shifted for structures and 3×3 for energies, which are extrapolated from a Gaussian smearing of 0.2 eV. Each energy had a search for lower electronic states. rev-vdW-DF2's also tested for a magnet, and the other methods have spin only where it found one. Free molecules and solids were relaxed in rev-vdW-DF2 too, in cells and meshes of their own, and each method has one cutoff for them and the slab. Atoms count as bonded within 1.22 times the sum of their covalent radii plus 0.1 Å, and hollows of different stacking aren't told apart. Wavenumbers are with the slab held still, so by the reduced mass the stretch of a bond to one of its atoms is too low, by up to about half where that atom is much the lighter.", "search": "The learned potential PET-MAD relaxed 112 starts, which were made by docking it at random sites. It then tried 96 changes to the lowest. Another learned potential relaxed 144 more starts. DFT relaxed 5 of the proposed structures.", "known_errors": ["Against 9 binding energies of H, O and small molecules on Ru, Rh and Ir, derived from measurements, the mean absolute error was 0.33 eV (29% of the mean size) in rev-vdW-DF2, 0.49 (43%) in r²SCAN+rVV10, 0.33 (29%) in optB88-vdW and 0.29 (25%) in RPBE. In rev-vdW-DF2, all of them were too strong. RPBE's error is mostly that of NH₃ and two alkanes, which it binds too weakly or not at all. In rev-vdW-DF2, 7 differences between them of over 0.2 eV (0.61 on average) were 25% off, and 100% had the right sign. So rev-vdW-DF2 missed our pass mark (0.2 eV and 25%, with differences under 50% off and 85% right in sign). Trends between faces are barely tested. No measured case had a halogen, a precursor or a large ligand, or was on Mo or a compound.", "In all 26 whole reactions that were checked against tabulated enthalpies (of metal halides, carbonyls and RuO₄), all four methods put the way from the gaseous precursor to the film too far uphill, by a mean 1.6 to 1.9 eV a molecule (47% to 57% of the mean size). Their spread doesn't show this error, and how it's shared among the steps is unknown.", "A random 75 early fragments were searched again, about three times as hard and from another seed. In rev-vdW-DF2 that found a state over 0.1 eV lower (3% of a mean formation energy) in 6 of them, by at most 0.8 eV. The larger ones among them had had about 50 to 65 starts on PET-MAD, where later ones have 112."], "first_starts_that_became_something_else_on_PET-MAD": {"Co(CH2CHCH2)* + CO*": 10, "CoH(CH2CHCH)(CO)*": 3}, "formation_energy_eV": {"reaction": "Co(solid) + 4 CH4(g) + H2O(g) → Co(CH2CHCH2)(CO)* + 6.5 H2(g)", "rev-vdW-DF2": 3.15, "r²SCAN+rVV10": 3.8, "optB88-vdW": 3.12, "RPBE": 4.61, "range": "1.49 eV, 41% of their mean size (0.68 eV without RPBE)", "signs": "agree"}, "in_rev-vdW-DF2": {"bonded": "Co to 3 Co and 2 Si; C to 1 Si; C to 1 Co (×2); H to 1 Co", "bonds_to_the_slab_Å": {"Co1–Si(s)": [2.21, 2.27], "Co1–Co(s)": [2.52, 2.67, 2.7], "C2–Si(s)": [1.93], "C5–Co(s)": [2.16], "H6–Co(s)": [1.75], "C10–Co(s)": [1.96]}, "own_bonds_Å": {"Co1–C5": 2.11, "C2–C5": 1.52, "C5–H6": 1.16, "Co1–C7": 2.01, "C5–C7": 1.42, "Co1–C10": 1.84, "C10–O11": 1.18}, "bader_charge_e": -1.07, "bader_charges_e": {"Co1": 0.09, "C2": -0.58, "C5": -0.22, "C7": -0.13, "C10": 0.72, "O11": -1.09}, "work_function_eV": {"clean": 4.79, "with_it": 4.74}, "d_band_centre_of_the_bonded_atoms_when_clean_eV": -1.15, "largest_move_of_a_slab_atom_Å": 0.2, "poses_and_their_eV_above_it_on_the_structures_mesh": [["Co to 3 Co and 2 Si; C to 1 Si; C to 1 Co (×2); H to 1 Co", 0.0], ["Co to 3 Co and 2 Si; C to 1 Si; C to 1 Co (×3)", 0.0], ["Co to 1 Co and 2 Si; C to 1 Co (×2)", 0.08], ["Co to 3 Co and 2 Si; C to 1 Co (×2)", 0.2], ["Co to 3 Co and 2 Si; C to 1 Si; C to 1 Co (×2); H to 1 Co", 0.23]], "structure_Å": "Co1 0.00 0.00 1.21; C2 -2.84 -1.15 2.02; H3 -3.10 -0.19 2.50; H4 -3.39 -1.96 2.54; C5 -1.35 -1.41 2.02; H6 -1.11 -2.52 1.77; C7 -0.42 -0.89 2.96; H8 0.44 -1.48 3.27; H9 -0.77 -0.16 3.70; C10 1.57 0.60 1.96; O11 2.19 0.87 2.92; Co(s) -1.65 0.28 -0.91; Si(s) 0.53 -0.68 -0.82; Si(s) -0.12 1.95 0.06; Co(s) 2.11 0.81 0.09; Co(s) -0.93 -2.22 0.06; Si(s) -3.19 -1.15 0.12"}, "run_times": ["a search for a fragment's poses with the learned potential PET-MAD (107 atoms): 1,167 s on 16 vCPUs (AMD EPYC).", "relaxations with a learned potential, and not DFT (107 atoms): 44 s on one shared H100.", "rev-vdW-DF2 relaxation of a slab, 6 runs (96 to 107 atoms): 26 to 348 s each on 16 vCPUs (AMD EPYC).", "rev-vdW-DF2 single point on a slab, with a search for lower electronic states, 4 runs (96 to 107 atoms): 18 to 625 s each on 16 vCPUs (AMD EPYC).", "r²SCAN+rVV10 single point on a slab, with a search for lower electronic states, 2 runs (96 to 107 atoms): 173 to 278 s each on 16 vCPUs (AMD EPYC).", "optB88-vdW single point on a slab, with a search for lower electronic states, 2 runs (96 to 107 atoms): 42 to 78 s each on 16 vCPUs (AMD EPYC).", "RPBE single point on a slab, with a search for lower electronic states, 2 runs (96 to 107 atoms): 36 to 61 s each on 16 vCPUs (AMD EPYC).", "rev-vdW-DF2 force constants of an adsorbate by finite differences in the DFT code, 2 runs (107 atoms): 738 to 788 s each on 16 vCPUs (AMD EPYC)."]}